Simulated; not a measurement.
{"formula": "Rb2NaVI6", "space_group": "C2/m", "property": "refractive index and optical absorption", "method": {"name": "r²SCAN+U+rVV10 by independent particles, moved to HSE06's gap, without excitons, local fields, phonons or spin–orbit coupling", "program": "dft", "known_error": "We have no test on magnets, and in our tests on 54 other crystals with direct gaps over 1.2 eV, it missed the refractive index measured below the gap by 3% on average."}, "notes": ["In a magnet one shift for all transitions is crude, and those within an ion's own shell, which colour many such crystals, are missing. If p, d or f levels of I form a band edge, spin–orbit coupling mixes them, which can brighten a weak or forbidden transition, though not one that parity forbids, and can shrink the spread between polarisations.", "HSE06 can hold up moments and open a false gap in a compound that is really a metal, as many with one d electron or a mixed valence are.", "The onsets share the error of HSE06's gap. In our tests on 44 magnetic insulators of 3d metals, HSE06 missed the measured gap, mostly an edge of absorption, by 0.7 eV on average, and was usually too wide.", "The remaining notes are on the crystal's structure and ground state.", "In our tests on five chlorides and bromides, the gap in r²SCAN with a U was up to 1.5 eV too narrow.", "With spin–orbit coupling a gap in r²SCAN+U+rVV10 is usually too narrow, so it needn't be nearer the real one than the gap without.", "r²SCAN+U+rVV10 can choose the wrong magnetic order, or give one to a crystal that really has none.", "With a U, an order of the d orbitals can distort a crystal far more than it really does."], "caution": "Some of these results are doubtful; see the notes after them.", "values": {"refractive_index_at_long_wavelengths": 2.01, "electronic_permittivity": 4.04, "refractive_index_at_589_nm": 2.38, "refractive_index_at_589_nm_by_polarisation": {"at 50° from a": 2.0, "at 38° from c": 2.34, "along b": 2.76}, "birefringence_at_long_wavelengths": 0.148, "birefringence_at_589_nm": 0.758, "abbe_number": null, "onset_of_direct_absorption_at_1_per_μm_eV": 1.98, "onset_above_band_gap_eV": 0.1, "onset_of_direct_absorption_at_10_per_μm_eV": 2.87, "direct_absorption_at_589_nm_per_μm": 4.9, "efficiency_of_an_ideal_solar_cell_0.5_μm_thick_by_direct_absorption_percent": 21.7}, "structure": {"cell": {"a": 13.582, "b": 7.961, "c": 7.484, "beta": 102.59}, "sites": [["Rb", "4i", 0.3315, 0, 0.2609], ["Na", "2a", 0, 0, 0], ["V", "2c", 0, 0, 0.5], ["I", "4i", 0.1732, 0, 0.7959], ["I", "8j", 0.0875, 0.2458, 0.3208]], "relaxed_in": "r²SCAN+U+rVV10 (U = 1 eV on V)", "starting_structure": "a calculated one, made by putting other elements into a structure from the Materials Project or the Crystallography Open Database and relaxing it with the learned potential PET-OMat"}, "ground_state": {"method": "r²SCAN+U+rVV10", "program": "dft", "energy_above_hull_meV_per_atom": 21, "magnetic_order": "ferromagnetic", "kind_of_order_is_decided_in_this_method": false}, "notes_on_the_results": {"notes": ["Every transition is moved up by 0.84 eV, which makes the least direct gap 1.91 eV, as in HSE06. The band gap in HSE06 is 1.87 eV, and without phonons nothing is absorbed between the two.", "The transition across r²SCAN+U+rVV10's least direct gap, at Γ, is weak: its Kane energy 2|p|²/m is 0.11 eV, as a mean over polarisations. That is summed over the 2 transitions within about 0.03 eV of the lowest. The first transition at that point whose mean Kane energy is 1 eV or more lies 2.44 eV higher.", "Some polarisation reaches 1 per μm at 1.92 eV, and at 2.81 eV all of them do, a spread of 0.88 eV. The first polarisation lies at 20° from a and the last at 49° from a, 70° apart.", "Up to 9 eV, the mean ε₂, smoothed by 0.1 eV, has 5 peaks, of which the lowest in energy and the most prominent are 1.3 at 2.2 eV, 1.9 at 3.1 eV, 2.7 at 4.7 eV and 5.9 at 8.7 eV.", "Light of 589 nm lies above the direct gap, so the index there is the real part of a complex one, which we haven't tested and which can change fast with the wavelength. The mean index doesn't rise from 656 nm to 486, where it is 2.22 and 2.07, so it has no Abbe number.", "Sunlight (AM1.5G) offers 17.6 mA/cm² above the band gap of 1.87 eV, of which a film 500 nm thick on a mirror, with no reflection at its front, absorbs 15.0. With only the radiative loss of a perfect absorber with that gap, a film's efficiency would be 21.7%.", "Spin–orbit coupling, which is left out, narrows the band gap by an estimated 0.25 eV, and may move the onsets by as much. The absorption at 589 nm could then be much stronger.", "The remaining notes are on the crystal's structure and ground state.", "The crystal's relaxation moved far from the starting structure.", "The crystal's relaxation began in space group P-3m1 with 10 atoms in the primitive cell, and didn't keep that symmetry.", "The magnetic order is undecided, since the lowest states are too close to rank with confidence. The spins lie 7.5 Å or more apart and hardly couple, so they would be paramagnetic at all but the lowest temperatures.", "The gap depends on the order: in r²SCAN+U+rVV10 and on the same k-points, another state, with opposed spins and no net moment, has a gap that is 0.11 eV wider."]}, "run_times": {"this_property": ["HSE06 single point with band energies (10 atoms, 3×3×3 k-mesh, bands at 7 k-points, spin-polarised): 82 s on 16 vCPUs (Intel Xeon).", "r²SCAN+U+rVV10 single point with independent-particle optics (10 atoms, 144 k-points, 144 bands, k·p interpolation between the k-points, spin-polarised): 2.0 min on 16 vCPUs (Intel Xeon).", "r²SCAN+U+rVV10 single point with independent-particle optics (10 atoms, 144 k-points, 1 k-point for the optics, 23 empty bands, spin-polarised): 2.0 min on 16 vCPUs (Intel Xeon).", "Together these used 87 vCPU-minutes."]}}